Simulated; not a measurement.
{"formula": "InTi5Se8", "space_group": "C2/m", "property": "relaxed structure and formation energy", "method": {"name": "r²SCAN", "program": "dft", "known_error": "On compounds other than oxides and halides in our tests, it missed measured formation enthalpies by 0.06 eV per atom and volumes by 1.6% on average. Its competing phases and elements may have used any of our builds. Put on one zero, their energies agreed within 0.13 meV per atom in nine of ten, but about one magnetic run in fifty ended in another state."}, "notes": ["A learned potential took the relaxation's first steps, and DFT finished it. No distortion of lower symmetry was looked for, except any that an order of spins or orbitals brings, so the crystal may be unstable against one.", "The hull is built from a list of measured and predicted phases of these elements, in the same method. Most of those were relaxed by a learned potential and then loosely by DFT, which in a few left the potential's cell as it was.", "In our tests the cohesive energies of 22 transition metals missed by 0.4 eV per atom on average, and a compound carries its elements' errors in proportion.", "The states at the Fermi level are averaged over about 0.1 eV.", "A label such as Ti1 counts that element's sites, in the structure's order.", "Our list of phases has no other structure of this formula, so none was compared.", "Without a U, r²SCAN can turn an insulating sulfide or selenide with moments into a metal, as r²SCAN did GaV₄S₈ in our tests, though most such metals had no gap in HSE06 either.", "r²SCAN can give a metal moments that are too large, or that the real one lacks, and can choose the wrong order."], "caution": "Some of these results are doubtful; see the notes after them.", "structure": {"cell": {"a": 18.861, "b": 3.616, "c": 9.157, "beta": 103.98}, "sites": [["In", "2a", 0, 0, 0], ["Ti", "2d", 0, 0.5, 0.5], ["Ti", "4i", 0.1503, 0, 0.4886], ["Ti", "4i", 0.2094, 0, 0.8522], ["Se", "4i", 0.0733, 0, 0.6745], ["Se", "4i", 0.2609, 0, 0.3425], ["Se", "4i", 0.3394, 0, 1.0019], ["Se", "4i", 0.4147, 0, 0.6846]], "relaxed_in": "r²SCAN", "before_relaxation": {"source": "a calculated one, made by putting other elements into a structure from the Materials Project or the Crystallography Open Database and relaxing it with the learned potential PET-OMat", "space_group": "C2/m", "cell": {"a": 18.849, "b": 3.571, "c": 9.202, "beta": 104.12}, "sites": [["In", "2a", 0, 0, 0], ["Ti", "2d", 0, 0.5, 0.5], ["Ti", "4i", 0.1523, 0, 0.498], ["Ti", "4i", 0.209, 0, 0.8508], ["Se", "4i", 0.0728, 0, 0.6796], ["Se", "4i", 0.2581, 0, 0.3381], ["Se", "4i", 0.3397, 0, 0.9998], ["Se", "4i", 0.4132, 0, 0.68]]}}, "values": {"formation_energy_eV_per_atom": -1.255, "energy_above_hull_meV_per_atom": 11, "cohesive_energy_eV_per_atom": 4.54, "band_gap_eV": 0.0, "states_at_fermi_level_per_eV_per_atom": 0.36, "unenhanced_sommerfeld_coefficient_mJ_per_K2_per_mol_of_atoms": 0.85, "density_g_per_cm3": 5.4, "volume_Å3_per_atom": 21.64, "magnetic_order": "ferromagnetic", "kind_of_order_is_decided_in_this_method": false, "net_moment_μB_per_formula_unit": 3.98, "dimensions_of_bonding": 3, "is_polar": false, "nearest_neighbours_Å": {"Ti–Se": 2.49, "In–Se": 3.46}, "neighbours": {"In": "10 Se (4 at 3.46, 4 at 3.53 and 2 at 3.58 Å) and 2 In at 3.62 Å", "Ti1": "6 Se (4 at 2.58 and 2 at 2.60 Å) and 4 Ti at 3.39 Å [TiSe₆ octahedron, angles 85 to 95°]", "Ti2 and Ti3": "6 Se at 2.49 to 2.74 Å and 3 Ti at 3.25 to 3.39 Å [TiSe₆ octahedron, angles 81 to 99°]", "Se1": "4 Ti (1 at 2.49, 2 at 2.58 and 1 at 2.69 Å) and 1 In at 3.58 Å", "Se2": "5 Ti (4 at 2.69 and 1 at 2.74 Å)", "Se3 and Se4": "3 Ti at 2.50 to 2.60 Å and 2 In at 3.46 to 3.53 Å"}, "lowest_mixture_of_other_formulas": [{"formula": "Ti3Se4", "space_group": "P6_3/m", "share_of_atoms": 0.5, "formation_energy_eV_per_atom": -1.366, "structure_is_from": "the Materials Project"}, {"formula": "Ti2Se3", "space_group": "P2_1/m", "share_of_atoms": 0.357, "formation_energy_eV_per_atom": -1.359, "structure_is_from": "OQMD"}, {"formula": "InSe", "space_group": "P6_3/mmc", "share_of_atoms": 0.143, "formation_energy_eV_per_atom": -0.682, "structure_is_from": "the Materials Project"}], "energy_above_that_mixture_meV_per_atom": 11}, "notes_on_the_results": {"notes": ["Through its 10 Se, In shares faces with 2 In and 2 Ti, edges with 6 Ti, and corners with 14 Ti. Through its 6 Se, Ti1 shares edges with 4 In and 6 Ti, and corners with 4 Ti (Ti–Se–Ti 132°). Through its 6 Se, Ti2 shares a face with 1 Ti, edges with 1 In and 6 Ti, and corners with 3 In and 4 Ti (Ti–Se–Ti 129°). Through its 6 Se, Ti3 shares faces with 1 In and 1 Ti, edges with 4 Ti, and corners with 4 In and 6 Ti (Ti–Se–Ti 129 to 132°).", "The formation energy is relative to tetragonal In, ω-Ti (lower in r²SCAN than its usual form) and trigonal Se.", "The magnetic order is undecided, since the lowest states are too close to rank with confidence."]}, "run_times": {"relaxation_and_ground_state": ["The learned potential PET-MAD, first guess at the structure, which DFT may not use (14 atoms): 13 s on 4 vCPUs (AMD EPYC).", "r²SCAN single point, 2 runs (14 atoms): 17 s (120 k-points, light settings) and 33 s (40 k-points, spin-polarised) on 4 vCPUs (AMD EPYC).", "r²SCAN single point, 31 runs (spin-polarised): from 11 s (14 atoms, 120 k-points, light settings) to 41 s (28 atoms, 60 k-points, light settings) on 16 vCPUs (AMD EPYC), summing to 12 min.", "r²SCAN relaxation (14 atoms, 144 k-points, spin-polarised, 9 steps): 4.0 min on 16 vCPUs (AMD EPYC).", "r²SCAN relaxation, 11 runs (spin-polarised): from 46 s (14 atoms, 144 k-points, 7 steps) to 4.4 min (28 atoms, 175 k-points, 4 steps) on 16 vCPUs (AMD EPYC), summing to 24 min.", "r²SCAN single point with band energies, 4 runs (14 atoms, 480 k-points, spin-polarised): from 50 s (bands at 11 k-points) to 73 s (bands at 225 k-points) on 16 vCPUs (AMD EPYC), summing to 4.0 min.", "Together these used 12 vCPU-hours."]}}